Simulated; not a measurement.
{"formula": "HfTi2", "space_group": "P-62m", "property": "plasma frequency and Fermi velocity", "method": {"name": "r²SCAN", "program": "The DFT code and BoltzTraP2 26.3.1", "known_error": "In our tests on 28 metals, its plasma frequencies missed the measured ones by 13% in the median and were mostly too high, most of all in the magnets Fe and FeSn, at 1.7 and 2.6 times the measured."}, "notes": ["BoltzTraP2 interpolated the bands from 360 irreducible k-points. The sums over the Fermi surface are at 300 K, without spin–orbit coupling. The plasma frequency is Drude's, unscreened. All electrons are taken to have one mean free path λ, which isn't calculated. Correlations that make electrons heavier are left out."], "structure": {"cell": {"a": 5.273, "c": 4.744}, "sites": [["Hf", "2c", "1/3", "2/3", 0], ["Ti", "1a", 0, 0, 0], ["Ti", "3g", 0.3158, 0, 0.5]], "relaxed_in": "r²SCAN", "starting_structure": "a calculated one from the Open Quantum Materials Database"}, "values": {"plasma_frequency_eV": 2.81, "rms_fermi_velocity_1e5_m_per_s": 2.74, "resistivity_times_mean_free_path_1e-16_ohm_m2": 18.8, "lowest_plasma_frequency_eV": 2.72, "highest_plasma_frequency_eV": 2.97, "resistivity_times_mean_free_path_along_best_axis_1e-16_ohm_m2": 15.0, "resistivity_times_mean_free_path_along_worst_axis_1e-16_ohm_m2": 21.5}, "ground_state": {"method": "r²SCAN", "program": "dft", "energy_above_hull_meV_per_atom": 62, "magnetic_order": "none"}, "notes_on_the_results": {"notes": ["The plasma frequency is 2.72 eV in the ab plane and 2.97 along c, with a root mean square of 2.81. On their own k-mesh, these sums have 0.76 states per eV and atom at the Fermi level.", "The resistivity times λ is 21.5 × 10⁻¹⁶ Ω m² in the ab plane and 15.0 along c, with a harmonic mean of 18.8.", "The remaining notes are on the crystal's structure and ground state.", "The crystal lies 62 meV per atom above another structure of this formula, one from OQMD in space group P6/mmm."]}, "run_times": {"this_property": ["r²SCAN single point with band energies, 2 runs (6 atoms, 576 k-points): 21 s (bands at 168 k-points) and 24 s (bands at 72 k-points) on 4 vCPUs (Intel Xeon).", "r²SCAN single point with band energies, 3 runs (6 atoms, 576 k-points): from 13 s to 17 s (both of those: bands at 320 k-points) on 16 vCPUs (Intel Xeon), summing to 46 s.", "BoltzTraP2, band interpolation and Boltzmann transport, 3 runs (6 atoms): from 4 s (6 bands, 72 irreducible k-points) to 5 s (7 bands, 360 irreducible k-points) on 4 vCPUs (AMD EPYC), summing to 13 s.", "Together these used 16 vCPU-minutes."]}}